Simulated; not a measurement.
{"material": "amorphous Sb₃₁Se₆₉", "family": "infrared chalcogenide glasses", "design": {"base": "Se", "second": "Sb", "second_percent": 31, "third": null, "third_percent": 0, "fourth": null, "fourth_percent": 0}, "nominal_atomic_percent": {"Sb": 31.0, "Se": 69.0}, "method": "A learned potential (a NEP) made 4 melts of about 100 atoms at 1400 K. The DFT code then cooled them on r²SCAN+rVV10's own forces, from 1200 to 300 K at 14 K/ps under 0.3 GPa, at Γ, with large-core PAW datasets, a cutoff of 300 eV, a smearing of 0.15 eV, steps of 10 fs and a loose convergence of the electrons. It then relaxed the atoms and the volume at 0 K, with its usual datasets. The load was chosen to bring six trial glasses near their measured densities when a learned potential cooled them. So fast a quench leaves more disorder than a real glass has, and the composition may really crystallise or unmix. The DFT code calculated the cells in r²SCAN+rVV10 at Γ, without spin. A cell counts as relaxed if no force is over 0.15 eV/Å. A learned potential proposes how the ions follow a strain or a field, and directions in which it slides are pinned. That can leave one cell's modulus a fifth too high. The moduli are Voigt's averages, an upper bound. Neighbours are counted within 0.4 Å of the sum of their covalent radii but not across four-membered rings, and their means are over the atoms. The mean bond length averages each kind of bond's median. The formation energy is from the elements' crystals, in the same build and at the same cutoff but on their own k-meshes, with no correction. The electrons' responses are plain r²SCAN's. ε∞ and the Born charges are by perturbation theory, on a shifted 2×2×2 mesh. The spectrum is the DFT code's, of independent electrons on a 2×2×2 mesh, with the empty bands raised by HSE06's shift. Tauc's line is fitted where α is 100,000 to 400,000 per cm. The index is at 1550 nm, from that spectrum alone. The index leaves out the defects' absorption, below the Tauc gap or under 0.25 eV in r²SCAN. From that cut up to the foot of the range of Tauc's fit, or to 0.2 eV above the cut if that is higher, ε₂ is capped by a curve of Tauc's form, (1 − cut/E)², which is scaled to meet the spectrum there, so that ε₂ falls to zero with no step. That shape is a choice. The index's standard error holds the cut and the cap still. A nearly gapless cell's index can be a fifth from the others'. In plain r²SCAN the mean gap of the cells is 1.23 eV at Γ, but 1.14 eV on the spectrum's mesh, so a gap at Γ can overstate a cell's band gap.", "check_against_measurements": "None of these values has been checked against measurements.", "density_g_per_cm3": {"mean": 4.924, "standard_error": 0.025, "cells": 4}, "youngs_modulus_gpa": null, "refractive_index": {"mean": 3.016, "standard_error": 0.019, "cells": 4}, "static_dielectric_constant": {"mean": 18.365, "standard_error": 1.344, "cells": 4}, "tauc_gap_ev": {"mean": 1.506, "standard_error": 0.022, "cells": 4}, "mean_coordination": {"mean": 2.36, "standard_error": 0.01, "cells": 4}, "mean_bond_length_angstrom": {"mean": 2.574, "standard_error": 0.001, "cells": 4}, "formation_energy_ev_per_atom": {"mean": -0.124, "standard_error": 0.002, "cells": 4}, "reuss_lower_bound_on_youngs_modulus_gpa": null, "neighbours": {"Sb": {"Se": {"number": 3.081, "median_distance_angstrom": 2.624}}, "Se": {"Sb": {"number": 1.384, "median_distance_angstrom": 2.624}, "Se": {"number": 0.652, "median_distance_angstrom": 2.364}}}, "spectrum": {"note": "Near and below the gap it includes the defect states that so fast a quench leaves. There one cell's transition can dominate, and so coarse a mesh can exaggerate it.", "photon_energy_ev": [0.5, 1.0, 1.5, 2.0, 2.5, 3.0, 3.5, 4.0, 4.5], "epsilon_2": [0.0, 0.0, 0.085, 2.6, 6.729, 10.365, 11.995, 12.18, 11.378]}, "each_cells_hse06_gap_between_levels_at_gamma_ev": [1.505, 1.66, 1.625, 1.747], "hse06_shift_of_the_spectrum_ev": 0.441, "each_cells_refractive_index": [3.053, 2.962, 3.031, 3.018], "notes_on_the_results": {"why_null": "Values of youngs_modulus_gpa and reuss_lower_bound_on_youngs_modulus_gpa that aren't known to be sound are left out.", "remarks": ["HSE06's highest filled and lowest empty levels at Γ may be a defect's.", "HSE06's shift is how much further apart it puts the six levels on each side of the gap, on average, than r²SCAN does.", "Tauc's line is fitted to the cells' mean r²SCAN spectrum of independent electrons, raised by HSE06's shift, where α is 100,000 to 400,000 cm⁻¹.", "The cells that have a spectrum have a mean density of 4.924 g/cm³.", "The index depends on the place and the shape of its cut. With a linear ramp from 0.2 eV below the cut to 0.2 eV above it, in place of the cap, it would be 3.017."]}, "run_times": ["melt and quench on a learned NEP in LAMMPS, and an anneal on PET-MAD-S 1.6, of which only 4 hot melts are used here, 6 runs (97 to 103 atoms): 1,080 to 1,459 s each on 4 vCPUs (AMD EPYC).", "r²SCAN+rVV10 dynamics in the DFT code, for one of a quench's four stages, 16 runs (97 to 103 atoms): 147 to 238 s each on one H200.", "r²SCAN+rVV10 relaxation, 4 runs (97 to 103 atoms): 116 to 323 s each on 8 vCPUs (AMD EPYC, Intel Xeon).", "r²SCAN optical spectrum and HSE06 levels in the DFT code, 4 runs (97 to 103 atoms): 167 to 558 s each on 16 vCPUs (AMD EPYC, Intel Xeon).", "r²SCAN+rVV10 elastic constants in the DFT code, with the ions' moves proposed by the learned potential PET-MAD-S 1.6, 4 runs (97 to 103 atoms): 230 to 693 s each on 16 vCPUs (AMD EPYC, Intel Xeon).", "r²SCAN response to a field in the DFT code, 4 runs (97 to 103 atoms): 470 to 1,224 s each on 16 vCPUs (AMD EPYC, Intel Xeon).", "r²SCAN+rVV10 force constants in the DFT code, along moves proposed by the learned potential PET-MAD-S 1.6, 4 runs (97 to 103 atoms): 165 to 229 s each on 16 vCPUs (AMD EPYC, Intel Xeon)."]}